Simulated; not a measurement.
{"formula": "Ca3MgIn2", "space_group": "Cmmm", "property": "orbital make-up of the electronic states", "method": {"name": "r²SCAN, with Löwdin's projections of the states", "program": "our DFT code", "known_error": "In our tests on 61 crystals, our DFT code and VASP agreed within 0.05 eV on a centre and 1 point on a share nine times in ten, but another choice of orbitals often changes a share by 10 to 60% of itself, and typically moves a centre by 0.1 eV, or by 0.3 for an early metal's d and 0.7 for a metal's p."}, "notes": ["Our DFT code projects the states on free atoms' orbitals, made orthogonal by Löwdin's method, and our own script averages over energy, so counts and shares are approximate.", "A shell's centre is the mean energy of the middle 80% of its filled states, over all its element's atoms, and its marks are the means around their 10% and 90% points. Its count includes its share of the bonds, so a formally empty shell has one too.", "Energies are from the Fermi level, and states are counted down to −17 eV. A shell may have gaps between its marks, so its centre is a mean and needn't be a level. Weight in a distant band can pull a mark far out, and the centre too.", "Densities of states are of both spins, and are converged to about 5%, except beside narrow peaks and in dips. Those at the Fermi level are averaged over about 0.1 eV, so beside a steep edge they take in its tail.", "The rest of the states lies in shells that aren't named, such as most elements' outer s, or in no orbital, as between the atoms. Most metals' empty p shells aren't projected on, so their neighbours' counts and shares take in part of that weight.", "The empty d shell of Ca is projected on for the shares, and not for the counts.", "The d shell of Ca is wide enough to take in part of the neighbours' states, so its weight at the Fermi level can be too high.", "These states are calculated without spin–orbit coupling, which would split In 5p."], "values": {"filled_shells": {"In 5s": {"electrons_per_atom": 1.6, "centre_eV": -5.2, "lower_mark_eV": -6.4, "upper_mark_eV": -2.3}, "In 5p": {"electrons_per_atom": 3.1, "centre_eV": -1.39, "lower_mark_eV": -3.5, "upper_mark_eV": -0.3}}, "states_at_the_fermi_level_per_eV_per_atom": 0.53, "mean_states_per_eV_per_atom_in_ranges_from_the_fermi_level": {"−1.5 to 0 eV": 0.63, "−0.3 to 0 eV": 0.58, "0 to 0.3 eV": 0.52, "0 to 1.5 eV": 0.47}, "shares_at_the_fermi_level_percent": {"Ca 3d": 41, "In 5p": 41, "In 5s": 2, "the rest": 16}, "states_at_the_fermi_level_per_eV_per_atom_of_its_element": {"Ca 3d": 0.44, "In 5s": 0.027, "In 5p": 0.65}}, "structure": {"cell": {"a": 5.454, "b": 16.427, "c": 3.881}, "sites": [["Ca", "2a", 0, 0, 0], ["Ca", "4i", 0, 0.3272, 0], ["Mg", "2c", 0.5, 0, 0.5], ["In", "4j", 0, 0.159, 0.5]], "relaxed_in": "r²SCAN", "starting_structure": "a calculated one from the Alexandria database"}, "ground_state": {"method": "r²SCAN", "program": "our DFT code", "energy_above_hull_meV_per_atom": 14, "magnetic_order": "none"}, "notes_on_the_results": {"notes": ["Within 1.5 eV of the Fermi level the density of states, per eV and atom and averaged over about 0.1 eV, is highest (0.80) at −1.05 eV. It stays above half of that from −1.83 to +0.47 eV, which reaches beyond those 1.5 eV. Within 1.5 eV of the Fermi level it is lowest (0.34) at +0.80 eV."]}, "run_times": {"this_property": ["Our DFT code, r²SCAN single point with density of states, 2 runs (6 atoms, 441 k-points, 2,873-point k-mesh for the density of states): 19 to 22 s each on 16 vCPUs (AMD EPYC).", "Of these, the runs added for the analysis of the shells (methods run: r²SCAN) used 5.9 vCPU-minutes.", "Of these, the runs added for the analysis of the Fermi level (methods run: r²SCAN) used 5.1 vCPU-minutes.", "A calculation may also rest on runs that weren't added for it."]}}